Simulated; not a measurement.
{"formula": "Mn2NiIr", "space_group": "I-4m2", "property": "magnetocrystalline anisotropy and orbital moments", "method": {"name": "r²SCAN with spin–orbit coupling, in the projected form, by second variation, summed by tetrahedra", "program": "dft", "known_error": "On 20 ferromagnetic metals in our tests, given their measured structures and orders, it had the measured easy direction for 16 and the anisotropy constant within a factor of two for 10, but another order can reverse its sign. r²SCAN has no unique form for spins that can tilt. On 60 random magnets with small cells, in the DFT code but with smearing, older PAW data and coarser k-meshes, the spin–orbit part in its multicollinear form, which we trust less, differed from the projected form's by a median of 21%, and had the other sign for 6. In the projected form, second variation came within 10% of self-consistent runs for 56 of the 58 of those that had both."}, "notes": ["With so heavy an element, second variation can be a third off a self-consistent result.", "The anisotropy is for 0 K, and includes the dipolar energy. We haven't tested the orbital moments against measurements.", "The remaining notes are on the crystal's structure and ground state.", "A non-collinear magnetic order, of which none was calculated, may be lower.", "r²SCAN can give a metal moments that are too large, or that the real one lacks, and can choose the wrong order.", "r²SCAN's large moments on Mn made several metals' volumes over 5% too large in our tests."], "caution": "The crystal's structure or ground state is in some doubt; see the notes after the results.", "structure": {"cell": {"a": 3.684, "c": 7.639}, "sites": [["Mn", "2a", 0, 0, 0], ["Mn", "2c", 0, 0.5, 0.25], ["Ni", "2b", 0, 0, 0.5], ["Ir", "2d", 0, 0.5, 0.75]], "relaxed_in": "r²SCAN", "starting_structure": "a calculated one from the Alexandria database"}, "values": {"anisotropy_constant_MJ_per_m3": 3.0, "anisotropy_energy_meV_per_magnetic_atom": 0.49, "easy_axis": "c", "hard_axis": "a", "direction_is_clear_of_the_k_point_error": true, "orbital_moments_μB": {"spins along c": {"Mn1": 0.027, "Mn2": 0.057, "Ni": -0.006, "Ir": -0.044}, "spins along b": {"Mn1": 0.055, "Mn2": 0.031, "Ni": 0.003, "Ir": 0.023}}}, "ground_state": {"method": "r²SCAN", "program": "dft", "energy_above_hull_meV_per_atom": 82, "magnetic_order": "antiferromagnetic"}, "notes_on_the_results": {"notes": ["In the calculated order, spins are opposed in half of the Mn1–Mn2 pairs at 2.65 Å and in none of the Mn1–Mn1 pairs at 3.68 Å. An element's sites are numbered as they come in the structure. The real crystal's pattern can be another.", "Spin–orbit coupling is added to the collinear state by second variation. In r²SCAN the spin moments within atomic spheres are Mn1 ±3.55, Mn2 ±3.62, Ni ±0.33, Ir ±0.16 μB. The magnetic atoms are taken to be those of Mn1 and Mn2.", "The easiest direction is c. Spins along b cost 0.49 meV per magnetic atom more, and along a, the hardest, 2.87. The barrier between the first two is K = 3.00 MJ/m³, to within about 0.09 from the k-points and how they are summed. The order has less symmetry than the crystal, and these directions are for one of its domains.", "In meV per magnetic atom, the energy along b less that along c is made of +0.58 from spin–orbit coupling in second variation with smearing, −0.02 from removing the smearing and −0.07 from the dipolar fields between the atoms (without a sample's shape). Half the change in each element's spin–orbit energy is Mn −0.07, Ni +0.04, Ir +0.49. That splits what two elements cause together equally between them, and would add up to the first part if second order were exact.", "Orbital moments are means over a site's atoms, projected on orthogonalised (Löwdin) atomic orbitals, in second variation, and positive where parallel to the atom's spin.", "The dipolar part is summed over the spin density of the run without spin–orbit coupling. It leaves out each atom's field on itself, taking an atom to be all the points that lie nearest to it.", "In its projected form, r²SCAN sees the spin density only along the direction that is being tested, so a tilt of the spins away from that direction has no exchange field.", "The finest k-mesh has 13,230 points. The directions' energies are summed on it by tetrahedra, which have no smearing but converge more slowly with the k-mesh. The density, the spin and orbital moments and the elements' shares have a Gaussian smearing of 0.1 eV. The PAW data and the cutoff, of 627 eV, are the defaults of the DFT code.", "The remaining notes are on the crystal's structure and ground state.", "In its magnetic order, a distortion strains the crystal by up to 0.5% and shifts atoms by up to 0.05 Å, which is averaged out in the structure that is given."]}, "run_times": {"this_property": ["r²SCAN single point (8 atoms, 490 k-points, spin-polarised): 16 s on 8 vCPUs (Intel Xeon).", "NumPy and SciPy, dipolar sum over the spin density: 2 s on 8 vCPUs (Intel Xeon).", "r²SCAN single point with force-theorem magnetic anisotropy, continued from the converged state, 2 runs (8 atoms, 490 k-points, spin-polarised): 5.3 min (3,920-point k-mesh for the non-self-consistent bands) and 12 min (13,230-point k-mesh for the non-self-consistent bands) on 8 vCPUs (Intel Xeon).", "Together these used 2.3 vCPU-hours."]}}